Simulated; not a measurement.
{"film": "amorphous In–Ga–Zn oxide (In:Ga:Zn = 1:4:1)", "defect": "an oxygen vacancy", "method": "Plane-wave PAW DFT in VASP 6.6.1, with the potentials In_d, Ga_d_GW, Zn, O and H, at 450 eV, in a periodic amorphous cell of about 72 metal atoms, made self-consistent at the one k-point (¼, ¼, ¼). Each run begins with a rough one in PBEsol, which in a charged cell gives a BRMIX warning, as it starts from neutral atoms. Every run is a single point at a structure that r²SCAN relaxed in our DFT code, in a cell that a learned potential had quenched. A defect's structure is a minimum from a search about one site. It needn't be the lowest there, nor its charge the stable one. The cell has one defect for about 100 O, and a uniform background cancels any charge. Its O are matched to the perfect film's by the least movement, which also names any vacant site, and a distance from the defect is from the nearest of that site and its H. r²SCAN and LAK are meta-GGAs, and HSE06 is a screened hybrid. A hyperfine coupling, as ESR or ENDOR sees it, is between the cell's one unpaired electron and a nucleus, with the atoms at rest, scalar relativity and no spin–orbit coupling. It has an isotropic (Fermi contact) part and a dipolar one, and its principal values include both. The core's polarisation is included for O, and left out for the metals. The nuclear g-factors are 5.586 for ¹H, −0.758 for ¹⁷O, 1.231 for ¹¹⁵In, 1.344 for ⁶⁹Ga and 0.350 for ⁶⁷Zn, from PySCF's table. An atom's spin is that within its own sphere, so the atoms' spins add up to less than one, and H's small sphere holds only about 37% of a neutral H atom's. The spread is the share of the atoms over which the spin lies, by the participation ratio of their spins' sizes. The pattern's standard deviation is that in field of all the ESR lines together, resolved splittings included, from the couplings of all the cell's In, Ga and H, taken as those isotopes, over all directions, at a g of 2 and in a much greater field. It isn't one line's width, and where one nucleus gives most of it, ESR may see separate lines. In, Ga and Zn count as bonded to O within 2.65, 2.35 and 2.5 Å, and to H within 2.45, 2.2 and 2.25, and H to O within 1.3.", "film's_making": "The film is modelled by 8 cubic, periodic and stoichiometric cells of 174 atoms, with no surface and no hydrogen of their own. A learned potential cooled each from a melt, at 10 K/ps from 1,900 to 700 K, at no pressure. r²SCAN relaxed the cells to zero pressure, though a cube keeps a shear stress of about 1 GPa, and aged them: it put a vacancy (neutral, and +2) or a proton at each O, or a hydride beside each metal atom, relaxed, undid that and relaxed again, and kept any form that was over 0.04 eV lower with no O–O or metal–metal bond. A wider search can still find lower ones. A sputtered or ALD film isn't made so, and its structure may differ.", "known_errors": "Such a form is almost never the stable one, and many sites have none. Of about 2,100, 99% lay over the mean of the two neighbouring charges in HSE06, and a neutral H atom by 1.7 to 3.2 eV. In eight small radicals in r²SCAN, each element's largest principal values were on average within 3% of those of PySCF with all electrons. In another, whose spin lies in a p orbital of O, r²SCAN's isotropic part there was 50% too large, and HSE06's 4%. At a Zn with spin in its d shell, the core's term that is left out can exceed the isotropic coupling. In six defects' cells in r²SCAN, four k-points moved the largest isotropic coupling by at most 3%, though in three the gap closed, so a larger cell, which wasn't tried, might not hold the electron so. LAK's and HSE06's values are at r²SCAN's structure, and would differ at their own. No second code has repeated a film.", "lab_check": "Against the largest principal values at ten nuclei, of interstitial Zn in ZnSe, H in CaF₂, muonium in MgO and the radicals ZnH, GaO and InO, HSE06's median miss was 5%, with eight within 30%, which passes our bars of 15% and three quarters. r²SCAN's was 5%, and LAK's 6%. But the only Ga and In among them, in GaO and InO, were 46 and 68% too small in HSE06, 30 and 44% in r²SCAN, and 10 and 12% in LAK. We found no measured coupling of a vacancy, or in a film.", "series": "Hyperfine couplings: oxygen vacancies in amorphous In–Ga–Zn oxide (In:Ga:Zn = 1:4:1)", "cell": {"name": "cell 6, site 131", "atoms_with_no_defect": "In12 Ga48 Zn12 O102", "side_Å": 13.08, "film's_density_g/cm³": 5.53}, "charge": "+1", "metals_about_the_vacant_site_in_the_perfect_film": "Ga3", "atoms_within_4_Å_of_the_defect_or_described_below,_by_their_numbers_in_this_cell,_xyz_in_Å": "the vacant site: 0.00 0.00 0.00; O 92: 0.93 -1.53 0.25; Ga 44: -1.76 0.12 -0.55; Ga 52: 1.89 -0.10 -0.76; Ga 53: 0.35 -0.83 1.96; O 84: 0.14 1.04 2.32; O 80: 2.31 1.06 0.63; O 143: -1.35 1.17 -1.98; O 132: 1.55 1.07 -2.16; Zn 65: 0.14 2.38 -1.68; Ga 51: 1.17 2.31 1.40; O 154: -2.76 1.02 0.72; O 124: 0.00 3.09 0.16; O 102: -1.30 -1.43 2.43; O 119: -2.83 -1.31 -0.99; In 6: -1.80 1.82 2.34; Ga 41: 0.80 -3.49 -0.21; O 167: -0.85 -1.89 -3.02; Zn 67: -1.21 0.12 -3.54; O 113: 3.43 -1.03 -1.20; O 97: 1.66 -1.05 3.26; In 11: 2.00 0.72 4.40", "about_this_form": ["In r²SCAN this form's highest filled level lies over the conduction edge or within 0.6 eV of it, so in a larger cell the band may take its electrons.", "The perfect film here is a lower form of the cell, to which the search for this defect led."], "electrons": "one more than O²⁻, OH⁻, H⁻ and H₂ need", "spin's_spread": {"r²SCAN": 0.043, "LAK": 0.039, "HSE06": 0.034}, "atom_with_the_most_spin_in_its_sphere": {"r²SCAN": "Ga 44", "LAK": "Ga 44", "HSE06": "Ga 44"}, "nuclei,_which_are_any_H_and_the_atoms_with_the_most_spin_or_contact_density": [{"nucleus": "⁶⁹Ga of atom 44", "neighbours": "O at 1.82, 1.84 and 1.85 Å; nearest metal Zn at 3.04 Å", "from_the_defect_Å": 1.84, "in_the_perfect_film": "O at 1.82, 1.84, 1.85 and 1.86 Å; nearest metal Zn at 2.99 Å", "moved_from_there_Å": 0.14, "spin_in_s,_p_and_d": {"r²SCAN": "0.100 0.091 0.006", "LAK": "0.107 0.093 0.005", "HSE06": "0.105 0.095 0.009"}, "isotropic_coupling_MHz": {"r²SCAN": 1966, "LAK": 2108, "HSE06": 2035}, "principal_values_MHz": {"r²SCAN": [1906, 1907, 2084], "LAK": [2042, 2043, 2240], "HSE06": [1971, 1972, 2161]}}, {"nucleus": "¹⁷O of atom 143", "neighbours_(and_how_many_O_each_metal_has)": "Ga at 1.82 Å (3 O), Zn at 1.88 Å (4 O), Zn at 1.94 Å (4 O)", "from_the_defect_Å": 2.67, "in_the_perfect_film": "Ga at 1.82 Å (4 O), Zn at 1.87 Å (4 O), Zn at 1.95 Å (4 O)", "moved_from_there_Å": 0.18, "spin_in_s,_p_and_d": {"r²SCAN": "0.007 0.075 0.000", "LAK": "0.007 0.079 0.000", "HSE06": "0.007 0.077 0.000"}, "isotropic_coupling_MHz": {"r²SCAN": -59.8, "LAK": -64.2, "HSE06": -60.5}, "principal_values_MHz": {"r²SCAN": [-44.6, -44.7, -90.2], "LAK": [-49.3, -49.6, -93.7], "HSE06": [-44.4, -44.8, -92.2]}}, {"nucleus": "¹⁷O of atom 92", "neighbours_(and_how_many_O_each_metal_has)": "Ga at 1.94 Å (4 O), Ga at 2.00 Å (4 O), Ga at 2.01 Å (4 O)", "from_the_defect_Å": 1.81, "in_the_perfect_film": "Ga at 1.89 Å (4 O), Ga at 1.91 Å (5 O), In at 2.23 Å (6 O)", "moved_from_there_Å": 0.73, "spin_in_s,_p_and_d": {"r²SCAN": "0.012 0.027 0.000", "LAK": "0.012 0.036 0.000", "HSE06": "0.013 0.024 0.000"}, "isotropic_coupling_MHz": {"r²SCAN": -115, "LAK": -114, "HSE06": -125}, "principal_values_MHz": {"r²SCAN": [-109, -109, -127], "LAK": [-107, -107, -127], "HSE06": [-118, -119, -137]}}, {"nucleus": "⁶⁹Ga of atom 52", "neighbours": "O at 1.85, 1.86, 1.86 and 2.00 Å; nearest metal In at 3.15 Å", "from_the_defect_Å": 2.04, "in_the_perfect_film": "O at 1.87, 1.89, 1.89 and 1.91 Å; nearest metal Zn at 3.02 Å", "moved_from_there_Å": 0.21, "spin_in_s,_p_and_d": {"r²SCAN": "0.008 0.003 0.000", "LAK": "0.007 0.002 0.000", "HSE06": "0.008 0.004 0.001"}, "isotropic_coupling_MHz": {"r²SCAN": 166, "LAK": 139, "HSE06": 153}, "principal_values_MHz": {"r²SCAN": [163, 163, 172], "LAK": [136, 136, 144], "HSE06": [149, 149, 160]}}, {"nucleus": "⁶⁹Ga of atom 41", "neighbours": "O at 1.80, 1.87, 1.88 and 2.01 Å; nearest metal Ga at 3.13 Å", "from_the_defect_Å": 3.59, "in_the_perfect_film": "O at 1.79, 1.86, 1.88 and 1.89 Å; nearest metal Ga at 3.06 Å", "moved_from_there_Å": 0.23, "spin_in_s,_p_and_d": {"r²SCAN": "0.006 0.003 0.000", "LAK": "0.005 0.002 0.000", "HSE06": "0.006 0.003 0.000"}, "isotropic_coupling_MHz": {"r²SCAN": 122, "LAK": 102, "HSE06": 110}, "principal_values_MHz": {"r²SCAN": [120, 120, 126], "LAK": [100, 100, 106], "HSE06": [107, 107, 114]}}, {"nucleus": "¹¹⁵In of atom 11", "neighbours": "O at 2.09, 2.09, 2.14, 2.25 and 2.41 Å; nearest metal Ga at 3.13 Å", "from_the_defect_Å": 4.89, "in_the_perfect_film": "O at 2.08, 2.09, 2.12, 2.32, 2.41 and 2.65 Å; nearest metal Ga at 3.09 Å", "moved_from_there_Å": 0.2, "spin_in_s,_p_and_d": {"r²SCAN": "0.003 0.000 0.000", "LAK": "0.003 0.000 0.000", "HSE06": "0.003 0.000 0.000"}, "isotropic_coupling_MHz": {"r²SCAN": 108, "LAK": 79, "HSE06": 77}, "principal_values_MHz": {"r²SCAN": [108, 108, 109], "LAK": [78, 78, 80], "HSE06": [76, 76, 78]}}], "ESR_pattern's_standard_deviation_mT": {"whole": {"r²SCAN": 81.5, "LAK": 85.8, "HSE06": 83.0}, "without_the_nucleus_that_adds_most": {"r²SCAN": 21.5, "LAK": 16.2, "HSE06": 16.5}}, "run_times": ["r²SCAN single point with spin, and hyperfine couplings, in VASP (173 atoms): 1,467 s on 16 vCPUs (Intel Xeon).", "LAK single point with spin, and hyperfine couplings, in VASP (173 atoms): 2,227 s on 16 vCPUs (Intel Xeon).", "HSE06 single point with spin, and hyperfine couplings, in VASP (173 atoms): 4,106 s on 32 vCPUs (AMD EPYC)."]}